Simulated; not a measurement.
{"material": "amorphous Hf₀.₉Al₀.₁O₁.₁₉N₀.₅₁ on monolayer MoS₂", "family": "amorphous insulators on monolayer channels", "design": {"channel": "MoS2", "host": "Hf", "guest": "Al", "share": 0.1, "nitrogen": 0.3}, "what": "one periodic stack of amorphous Hf₀.₉Al₀.₁O₁.₁₉N₀.₅₁ and monolayer MoS₂, with two interfaces", "formula": "Al4Hf37Mo12H8N22O51S24", "method": "A stack is periodic, with one perfect trigonal prismatic sheet of 12 formula units between the two faces of a film of the insulator. The film was melted and quenched alone by the learned potential PET-MAD, with every mass set to 25 u, and four hydrogens on each face, which extra anions balance (two H₂O in an oxide). Restraints kept it within 21 Å, the anions apart, and each hydrogen on an anion near its face. That potential, with D3's dispersion, laid the sheet on the film and set the stack's height. Then r²SCAN+rVV10 relaxed its atoms for up to about eight steps at Γ, and r²SCAN at one other k-point lined up the sheet and the film's middle by the potentials at their atoms. The insulator's edges are medians over 6 cells of the glass alone, which PET-MAD quenched and r²SCAN relaxed. They are from PBE0 with 1/ε∞ of exact exchange, in one snapshot of PET-MAD's zero-point and 300 K vibrations. The sheet is cut from the 2H crystal, as r²SCAN+rVV10 relaxes that. Its edges are the free sheet's in HSE06, each moved as spin–orbit coupling moves r²SCAN's. The code is our DFT code, but for the crystal, the spin–orbit shifts and the glass's ε∞, which are VASP's.", "check_against_measurements": {"summary": "This method failed its check, against 20 barriers for holes by photoemission on MoS₂ and WS₂ of one or more layers. A change of insulator was 1.31 eV off (root mean square), where 0.5 was allowed and predicting no change gives 1.28. The values were 1.0 eV off, and the worst, one each of TiO₂ and ZnO, 2.5 eV. Three changes of channel on silica were 0.95 eV off, against 0.57. Six conduction edges by internal photoemission were from 0.4 eV too low to 1.4 eV too high. These figures are from before hydrogen was tethered to the anions in the melt. The channel's gap, which the barrier for electrons subtracts, is unchecked, as are the density, the permittivity and the bonds.", "properties": {}}, "caveats": ["The barriers rest on the dipoles of the film's faces, which the potential and the assumed amount of hydrogen set, and the standard errors leave that out. The potential feels no long-range field, and nothing keeps a film unpolarised. So a stack's barriers are for the film's middle, between faces whose own can differ by 2 eV. An insulator that is grown on a sheet may meet it quite differently, and its screening of the sheet's gap isn't included.", "A stack has a gap if r²SCAN gives it over 0.3 eV at its one k-point. The others are averaged in, and the mean is unsound if they are the majority.", "By our own rule, a cell is partly crystallised if its cations' strongest Bragg peak is over half a perfect crystal's. Glassy ones have 0.15 to 0.4 of it, and some lie between.", "The hybrid's gaps of these glasses can miss those of real films by about 2 eV either way. Silica's is 9.9 eV against a measured 8.9 (Afanas'ev and Stesmans, 2000).", "The quick quench leaves defects in some films, such as molecules of water, or silicon with under four anions."], "against_photoemission": "This very pair wasn't compared. In the check's HfO₂ on multilayer MoS₂, the barrier for holes is 0.19 eV above the median of 2 series of measurements (whose values span 0.2 eV). Nitrogen moves the valence edge, and this design may miss by another amount.", "this_stack": {"electron_barrier_ev": 1.975, "hole_barrier_ev": 0.316, "r2scan_gap_at_one_k_point_ev": 1.763}, "mean_of_all_stacks": {"electron_barrier_ev": 1.854, "hole_barrier_ev": 0.437, "percent_with_a_gap": 100.0}, "partly_crystallised": false, "strongest_bragg_peak_of_the_cations": 0.271, "closest_pair_across_without_hydrogen": {"atoms": "S–O", "angstrom": 3.13}, "hydrogens_on_no_anion": 0, "oxygens_with_two_or_more_hydrogens": 0, "quench_ps": 14.4, "structure_from_learned_potential": {"lattice_angstrom": [[11.0, 0.0, 0.0], [-5.5, 9.526, 0.0], [0.0, 0.0, 26.02]], "sites_fractional": [["Mo", 0.1587, 0.6574, 0.0566], ["S", 0.8251, 0.3241, 0.9968], ["S", 0.8256, 0.3242, 0.1162], ["Mo", 0.3255, 0.9907, 0.0568], ["S", 0.9922, 0.658, 0.9971], ["S", 0.9922, 0.6576, 0.1165], ["Mo", 0.1593, 0.1576, 0.0567], ["S", 0.826, 0.8247, 0.9975], ["S", 0.8257, 0.8244, 0.1166], ["Mo", 0.3246, 0.49, 0.0566], ["S", 0.9926, 0.1577, 0.9969], ["S", 0.9925, 0.1584, 0.1163], ["Mo", 0.4915, 0.8244, 0.0565], ["S", 0.1587, 0.4911, 0.9968], ["S", 0.1581, 0.4908, 0.1162], ["Mo", 0.4916, 0.3234, 0.0572], ["S", 0.1592, 0.9909, 0.9972], ["S", 0.1591, 0.9914, 0.1165], ["Mo", 0.6586, 0.6567, 0.0568], ["S", 0.3258, 0.3239, 0.9971], ["S", 0.3253, 0.3245, 0.1166], ["Mo", 0.8253, 0.991, 0.0569], ["S", 0.4919, 0.6572, 0.997], ["S", 0.4909, 0.6579, 0.1158], ["Mo", 0.6587, 0.1574, 0.0567], ["S", 0.3251, 0.8243, 0.9969], ["S", 0.3251, 0.8241, 0.1165], ["Mo", 0.8255, 0.4905, 0.0567], ["S", 0.4919, 0.1574, 0.9972], ["S", 0.4924, 0.1573, 0.1167], ["Mo", 0.9927, 0.8243, 0.0569], ["S", 0.6571, 0.4887, 0.9976], ["S", 0.6593, 0.49, 0.1165], ["Mo", 0.992, 0.3244, 0.0564], ["S", 0.6583, 0.9908, 0.9971], ["S", 0.6583, 0.991, 0.1164], ["N", 0.6753, 0.0477, 0.6778], ["Hf", 0.7044, 0.4667, 0.5962], ["Hf", 0.4281, 0.0893, 0.5599], ["Hf", 0.5486, 0.2251, 0.7801], ["O", 0.4395, 0.3333, 0.7302], ["O", 0.3704, 0.8407, 0.3775], ["O", 0.4901, 0.1083, 0.4281], ["Hf", 0.4344, 0.7026, 0.7796], ["N", 0.0134, 0.5256, 0.3155], ["O", 0.5034, 0.5851, 0.822], ["O", 0.1864, 0.9377, 0.4436], ["Hf", 0.7973, 0.2684, 0.6813], ["Hf", 0.6904, 0.1648, 0.4084], ["N", 0.2361, 0.2581, 0.5971], ["O", 0.8217, 0.2795, 0.3519], ["Hf", 0.6608, 0.5113, 0.7124], ["Hf", 0.5979, 0.5452, 0.2902], ["N", 0.9828, 0.0369, 0.5079], ["O", 0.6362, 0.1411, 0.8206], ["O", 0.4784, 0.5662, 0.5635], ["Hf", 0.8118, 0.276, 0.5441], ["O", 0.9254, 0.2921, 0.8307], ["O", 0.739, 0.6279, 0.5492], ["N", 0.7684, 0.6462, 0.8866], ["N", 0.8107, 0.5907, 0.6593], ["Hf", 0.0689, 0.0462, 0.7598], ["O", 0.611, 0.0992, 0.5502], ["Hf", 0.6771, 0.9637, 0.5948], ["O", 0.3126, 0.8879, 0.5307], ["O", 0.5335, 0.4634, 0.6463], ["Hf", 0.0654, 0.2162, 0.5533], ["Hf", 0.1876, 0.6522, 0.365], ["Hf", 0.3826, 0.3575, 0.536], ["O", 0.2949, 0.5719, 0.6402], ["O", 0.1066, 0.3, 0.3126], ["O", 0.1069, 0.4399, 0.3949], ["O", 0.3379, 0.6154, 0.3364], ["Hf", 0.2773, 0.7255, 0.5819], ["O", 0.0023, 0.3885, 0.7073], ["O", 0.0099, 0.8851, 0.6053], ["O", 0.8003, 0.9934, 0.8778], ["Hf", 0.0588, 0.3184, 0.7733], ["N", 0.6791, 0.7459, 0.4336], ["O", 0.679, 0.9827, 0.3909], ["Hf", 0.8787, 0.8401, 0.549], ["O", 0.5069, 0.4629, 0.3646], ["N", 0.6994, 0.8656, 0.5277], ["O", 0.636, 0.8799, 0.7781], ["O", 0.4948, 0.8375, 0.4626], ["O", 0.6374, 0.7431, 0.3298], ["Al", 0.939, 0.7441, 0.7736], ["N", 0.465, 0.839, 0.6153], ["N", 0.7145, 0.8253, 0.6333], ["N", 0.6874, 0.3335, 0.7252], ["O", 0.6911, 0.3724, 0.4112], ["O", 0.3939, 0.0388, 0.7524], ["O", 0.0919, 0.8934, 0.8029], ["N", 0.1302, 0.6957, 0.6362], ["Hf", 0.5234, 0.677, 0.4948], ["Hf", 0.8087, 0.7802, 0.3725], ["Hf", 0.4748, 0.3175, 0.4185], ["N", 0.2056, 0.3146, 0.4913], ["N", 0.2617, 0.4979, 0.7601], ["O", 0.377, 0.408, 0.281], ["O", 0.1836, 0.1135, 0.6994], ["Hf", 0.2527, 0.8481, 0.7792], ["Hf", 0.5092, 0.6467, 0.6362], ["N", 0.3441, 0.7792, 0.7235], ["Hf", 0.3581, 0.9055, 0.4508], ["O", 0.0995, 0.7904, 0.3612], ["N", 0.2688, 0.2338, 0.396], ["Hf", 0.3615, 0.3908, 0.7882], ["O", 0.8702, 0.6381, 0.4071], ["O", 0.3741, 0.5826, 0.4308], ["Hf", 0.5097, 0.7595, 0.3838], ["O", 0.8708, 0.1471, 0.586], ["Hf", 0.1784, 0.4778, 0.472], ["N", 0.1725, 0.2303, 0.803], ["Hf", 0.1755, 0.5931, 0.6925], ["Al", 0.0449, 0.7632, 0.4353], ["Al", 0.0001, 0.3561, 0.3368], ["O", 0.1518, 0.6783, 0.4424], ["Hf", 0.7491, 0.8924, 0.7097], ["Hf", 0.748, 0.5591, 0.4744], ["Hf", 0.7613, 0.0625, 0.8155], ["O", 0.0608, 0.6978, 0.7425], ["O", 0.7635, 0.6047, 0.7818], ["N", 0.5312, 0.4649, 0.4751], ["Hf", 0.9953, 0.7647, 0.6625], ["O", 0.798, 0.1653, 0.4686], ["O", 0.6171, 0.6104, 0.221], ["O", 0.6528, 0.3945, 0.296], ["O", 0.5137, 0.3017, 0.5744], ["O", 0.7724, 0.425, 0.5175], ["O", 0.9456, 0.9651, 0.407], ["O", 0.3375, 0.7741, 0.8258], ["O", 0.9411, 0.7531, 0.491], ["O", 0.3405, 0.1631, 0.5004], ["O", 0.534, 0.3687, 0.8256], ["N", 0.9071, 0.101, 0.7548], ["O", 0.8085, 0.6519, 0.3156], ["O", 0.3012, 0.6215, 0.5231], ["Al", 0.6468, 0.5558, 0.8366], ["Hf", 0.4597, 0.9598, 0.6772], ["Hf", 0.7945, 0.9695, 0.4594], ["O", 0.5718, 0.6695, 0.7152], ["N", 0.9134, 0.8506, 0.7237], ["Hf", 0.3459, 0.2319, 0.6551], ["Hf", 0.154, 0.1033, 0.4533], ["N", 0.7892, 0.3436, 0.6137], ["N", 0.3868, 0.0719, 0.6363], ["O", 0.0226, 0.3794, 0.5283], ["Hf", 0.8048, 0.4748, 0.3442], ["Hf", 0.2849, 0.399, 0.352], ["H", 0.0209, 0.5583, 0.2784], ["H", 0.1705, 0.8873, 0.357], ["H", 0.5964, 0.6449, 0.1904], ["H", 0.3206, 0.3959, 0.2511], ["H", 0.9042, 0.3465, 0.854], ["H", 0.7892, 0.5987, 0.9157], ["H", 0.8379, 0.0274, 0.9115], ["H", 0.7796, 0.7373, 0.9003]]}, "structure_after_r2scan": {"lattice_angstrom": [[11.0, 0.0, 0.0], [-5.5, 9.526, 0.0], [0.0, 0.0, 26.02]], "sites_fractional": [["Mo", 0.1054, 0.6327, 0.0577], ["S", 0.7715, 0.2991, 0.9973], ["S", 0.7716, 0.2993, 0.1175], ["Mo", 0.2716, 0.9658, 0.0576], ["S", 0.9388, 0.6329, 0.9979], ["S", 0.938, 0.6323, 0.1176], ["Mo", 0.1052, 0.1325, 0.0577], ["S", 0.7715, 0.8003, 0.9984], ["S", 0.7719, 0.7996, 0.1178], ["Mo", 0.2716, 0.4657, 0.0576], ["S", 0.9384, 0.1325, 0.9978], ["S", 0.9386, 0.1333, 0.1177], ["Mo", 0.4386, 0.7995, 0.0576], ["S", 0.1054, 0.4662, 0.9975], ["S", 0.105, 0.4659, 0.1176], ["Mo", 0.4385, 0.2991, 0.0576], ["S", 0.1049, 0.9659, 0.9976], ["S", 0.1053, 0.9661, 0.1177], ["Mo", 0.6053, 0.632, 0.0577], ["S", 0.2717, 0.2992, 0.9976], ["S", 0.2719, 0.2993, 0.1177], ["Mo", 0.7715, 0.9663, 0.058], ["S", 0.4388, 0.6324, 0.9976], ["S", 0.4384, 0.6325, 0.1175], ["Mo", 0.6049, 0.1325, 0.0575], ["S", 0.2719, 0.7993, 0.9975], ["S", 0.2718, 0.7993, 0.1176], ["Mo", 0.7711, 0.4656, 0.0574], ["S", 0.4382, 0.1324, 0.9974], ["S", 0.4383, 0.1324, 0.1176], ["Mo", 0.9385, 0.7997, 0.0578], ["S", 0.6043, 0.4653, 0.9975], ["S", 0.6051, 0.4648, 0.1175], ["Mo", 0.9385, 0.2997, 0.0575], ["S", 0.6051, 0.9659, 0.9975], ["S", 0.6046, 0.9661, 0.1178], ["N", 0.6906, 0.0566, 0.6771], ["Hf", 0.7179, 0.4765, 0.596], ["Hf", 0.4436, 0.0976, 0.5589], ["Hf", 0.5649, 0.2344, 0.7779], ["O", 0.4556, 0.3404, 0.73], ["O", 0.3861, 0.8462, 0.3774], ["O", 0.5058, 0.113, 0.428], ["Hf", 0.452, 0.7094, 0.7793], ["N", 0.029, 0.533, 0.3152], ["O", 0.5222, 0.594, 0.8218], ["O", 0.2032, 0.9462, 0.4437], ["Hf", 0.8132, 0.2774, 0.6802], ["Hf", 0.7055, 0.171, 0.4078], ["N", 0.2515, 0.2611, 0.5972], ["O", 0.8386, 0.2877, 0.3521], ["Hf", 0.6821, 0.5254, 0.7123], ["Hf", 0.613, 0.55, 0.2914], ["N", 0.9958, 0.0439, 0.5089], ["O", 0.6617, 0.1578, 0.8174], ["O", 0.4931, 0.5725, 0.5642], ["Hf", 0.8278, 0.286, 0.5439], ["O", 0.9452, 0.3001, 0.8307], ["O", 0.7522, 0.6358, 0.5476], ["N", 0.7576, 0.6424, 0.8941], ["N", 0.8288, 0.602, 0.6584], ["Hf", 0.087, 0.0519, 0.7598], ["O", 0.6262, 0.1074, 0.5501], ["Hf", 0.6935, 0.9728, 0.5941], ["O", 0.331, 0.8956, 0.5308], ["O", 0.5534, 0.474, 0.6473], ["Hf", 0.0804, 0.2238, 0.5541], ["Hf", 0.2039, 0.6589, 0.365], ["Hf", 0.398, 0.3652, 0.5363], ["O", 0.3076, 0.5791, 0.6389], ["O", 0.1224, 0.3069, 0.3124], ["O", 0.1209, 0.4476, 0.3947], ["O", 0.3532, 0.6212, 0.3361], ["Hf", 0.2934, 0.7313, 0.5819], ["O", 0.0175, 0.3962, 0.7075], ["O", 0.0287, 0.8939, 0.6047], ["O", 0.8207, 0.9993, 0.8755], ["Hf", 0.0754, 0.3246, 0.7722], ["N", 0.6965, 0.7527, 0.4334], ["O", 0.6936, 0.9893, 0.3904], ["Hf", 0.8948, 0.8467, 0.5495], ["O", 0.5199, 0.4653, 0.364], ["N", 0.7131, 0.8723, 0.5275], ["O", 0.6538, 0.8893, 0.777], ["O", 0.5127, 0.8442, 0.4617], ["O", 0.6535, 0.7491, 0.3301], ["Al", 0.9603, 0.7509, 0.7722], ["N", 0.4823, 0.8428, 0.6158], ["N", 0.7332, 0.8336, 0.6324], ["N", 0.7026, 0.3432, 0.723], ["O", 0.7045, 0.3791, 0.4106], ["O", 0.4125, 0.045, 0.7513], ["O", 0.1089, 0.8977, 0.803], ["N", 0.1465, 0.7031, 0.6357], ["Hf", 0.5393, 0.6836, 0.4953], ["Hf", 0.8267, 0.7898, 0.3723], ["Hf", 0.4876, 0.3195, 0.4202], ["N", 0.2197, 0.3205, 0.4929], ["N", 0.2795, 0.5039, 0.7597], ["O", 0.3922, 0.4122, 0.2804], ["O", 0.2015, 0.115, 0.6992], ["Hf", 0.2724, 0.855, 0.7788], ["Hf", 0.5247, 0.656, 0.6361], ["N", 0.3613, 0.7844, 0.7235], ["Hf", 0.373, 0.9098, 0.4507], ["O", 0.1165, 0.7995, 0.3614], ["N", 0.2834, 0.2428, 0.3972], ["Hf", 0.3788, 0.3972, 0.7886], ["O", 0.8878, 0.6458, 0.407], ["O", 0.3878, 0.5882, 0.4303], ["Hf", 0.5252, 0.7648, 0.3838], ["O", 0.886, 0.158, 0.5872], ["Hf", 0.1926, 0.4832, 0.4718], ["N", 0.1895, 0.2363, 0.8021], ["Hf", 0.1899, 0.6, 0.6922], ["Al", 0.0616, 0.7718, 0.4352], ["Al", 0.0161, 0.3638, 0.3361], ["O", 0.1692, 0.6876, 0.4424], ["Hf", 0.7684, 0.9006, 0.7087], ["Hf", 0.7628, 0.567, 0.4737], ["Hf", 0.7797, 0.0705, 0.8136], ["O", 0.0806, 0.7039, 0.7414], ["O", 0.7875, 0.6121, 0.7847], ["N", 0.5455, 0.4729, 0.475], ["Hf", 0.0147, 0.7752, 0.662], ["O", 0.8122, 0.1727, 0.4681], ["O", 0.6253, 0.6178, 0.2213], ["O", 0.6723, 0.4029, 0.2943], ["O", 0.5255, 0.3084, 0.5766], ["O", 0.7836, 0.4303, 0.517], ["O", 0.9633, 0.9751, 0.4077], ["O", 0.3572, 0.7829, 0.8257], ["O", 0.9585, 0.7607, 0.4911], ["O", 0.3621, 0.1762, 0.4979], ["O", 0.5524, 0.3759, 0.825], ["N", 0.9257, 0.1076, 0.7532], ["O", 0.8229, 0.6579, 0.316], ["O", 0.3177, 0.6286, 0.5223], ["Al", 0.6623, 0.5617, 0.8369], ["Hf", 0.4752, 0.9659, 0.6771], ["Hf", 0.8079, 0.9769, 0.46], ["O", 0.5903, 0.6801, 0.7146], ["N", 0.9297, 0.8549, 0.7235], ["Hf", 0.3641, 0.2375, 0.6546], ["Hf", 0.166, 0.1084, 0.4532], ["N", 0.8047, 0.3546, 0.6131], ["N", 0.4021, 0.0756, 0.6353], ["O", 0.0374, 0.3886, 0.5276], ["Hf", 0.8207, 0.4816, 0.344], ["Hf", 0.3009, 0.4056, 0.3517], ["H", 0.0388, 0.5706, 0.2788], ["H", 0.1873, 0.8964, 0.3563], ["H", 0.5751, 0.6462, 0.1988], ["H", 0.3344, 0.3971, 0.2507], ["H", 0.9002, 0.3494, 0.8438], ["H", 0.841, 0.6372, 0.9073], ["H", 0.8676, 0.038, 0.9075], ["H", 0.7648, 0.7332, 0.9061]]}, "definitions": "The barrier for holes is the channel's valence edge less the insulator's, and that for electrons is the insulator's conduction edge less the channel's. By our own rule, the glass's valence edge passes over one filled level for every 20 anions, which in oxides usually puts it 0.2 to 0.7 eV under the highest, and with nitrogen can put it further. Its conduction edge passes over up to as many empty levels that are spread over fewer than ten atoms.", "run_times": ["r²SCAN and HSE06 on the channel in our DFT code, 2 runs (3 to 12 atoms): 8 to 30 s each on 16 vCPUs (AMD EPYC, Intel Xeon).", "melt, quench and vibrations of the glass with PET-MAD, 6 runs (105 atoms): 884 to 3,028 s each on 4 vCPUs (AMD EPYC, Intel Xeon).", "r²SCAN relaxation of the glass in our DFT code, 6 runs (105 atoms): 165 to 512 s each on 16 vCPUs (AMD EPYC, Intel Xeon).", "levels of the glass in our DFT code, once with HSE06 and twice with dielectric-dependent PBE0, 6 runs (105 atoms): 536 to 952 s each on 16 vCPUs (AMD EPYC, Intel Xeon).", "melt and quench of the film with PET-MAD, 16 runs (122 atoms): 1,009 to 1,799 s each on 4 vCPUs (AMD EPYC, Intel Xeon).", "relaxation of the sheet on the film with PET-MAD and D3, 16 runs (158 atoms): 444 to 797 s each on 4 vCPUs (AMD EPYC).", "r²SCAN+rVV10 relaxation of the stack in our DFT code, 16 runs (158 atoms): 113 to 190 s each on 16 vCPUs (AMD EPYC, Intel Xeon)."]}